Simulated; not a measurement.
{"formula": "Ba2PdZn7", "space_group": "P-4m2", "property": "electric field gradients and quadrupole couplings", "method": {"name": "r²SCAN", "program": "our DFT code", "known_error": "In our tests on 74 crystals, 83 quadrupole couplings of various elements lay typically 10% from the measured ones, and within 25% four times in five, though small ones can be far off."}, "notes": ["The gradients are for atoms at rest. Vzz is the tensor's principal value of largest size. A coupling is the size of eQVzz/h, for the isotope's tabulated quadrupole moment Q (Stone, IAEA, INDC(NDS)-0833, 2021). A site's number counts its element's sites in the structure's order.", "The gradient at Pd is what is left of large parts that cancel. In our repeats of gradients over 0.3 × 10²¹ V/m² that passed our other checks, our DFT code's and VASP's sizes differed by over a quarter at 3 of 36 sites of Pd and 12 of 55 of Pt."], "caution": "Some of these results are doubtful; see the notes after them.", "values": {"sites": {"Ba": {"Vzz_1e21_V_per_m2": -2.79, "asymmetry": 0.02, "isotope": "137Ba", "quadrupole_coupling_size_MHz": 15.9, "highest_NQR_line_MHz": 7.96}, "Pd": {"Vzz_1e21_V_per_m2": 4.71, "asymmetry": 0.0, "isotope": "105Pd", "quadrupole_coupling_size_MHz": 75.2, "highest_NQR_line_MHz": 22.6}, "Zn1": {"Vzz_1e21_V_per_m2": 0.42, "asymmetry": 0.0, "Vzz_axis": "along c", "isotope": "67Zn", "quadrupole_coupling_size_MHz": 1.23, "highest_NQR_line_MHz": 0.368}, "Zn2": {"Vzz_1e21_V_per_m2": 1.02, "asymmetry": 0.0, "Vzz_axis": "along c", "isotope": "67Zn", "quadrupole_coupling_size_MHz": 3.01, "highest_NQR_line_MHz": 0.903}, "Zn3": {"Vzz_1e21_V_per_m2": -0.04, "asymmetry": 0.0, "Vzz_axis": "along c", "isotope": "67Zn", "quadrupole_coupling_size_MHz": 0.13, "highest_NQR_line_MHz": 0.039}, "Zn4": {"Vzz_1e21_V_per_m2": -0.48, "asymmetry": 0.58, "Vzz_axis": "at right angles to c", "isotope": "67Zn", "quadrupole_coupling_size_MHz": 1.42, "highest_NQR_line_MHz": 0.404}, "Zn5": {"Vzz_1e21_V_per_m2": 0.94, "asymmetry": 0.29, "Vzz_axis": "at right angles to c", "isotope": "67Zn", "quadrupole_coupling_size_MHz": 2.78, "highest_NQR_line_MHz": 0.82}}}, "structure": {"cell": {"a": 4.488, "c": 10.757}, "sites": [["Ba", "2g", 0, 0.5, 0.2459], ["Pd", "1a", 0, 0, 0], ["Zn", "1b", 0.5, 0.5, 0], ["Zn", "1c", 0.5, 0.5, 0.5], ["Zn", "1d", 0, 0, 0.5], ["Zn", "2g", 0, 0.5, 0.6201], ["Zn", "2g", 0, 0.5, 0.8812]], "relaxed_in": "r²SCAN", "starting_structure": "a calculated one from the Alexandria database"}, "ground_state": {"method": "r²SCAN", "program": "our DFT code", "energy_above_hull_meV_per_atom": 74, "magnetic_order": "none"}, "notes_on_the_results": {"notes": ["At Zn1, a coarser mesh of k-points changes the gradient by 13%.", "At Zn3, a coarser mesh of k-points changes the gradient by 65%.", "At Ba and Pd, a coarser mesh of k-points may change the gradient by up to a quarter, or by 0.04 × 10²¹ V/m² where it is small."]}, "run_times": {"this_property": ["Our DFT code, r²SCAN single point with electric field gradients (10 atoms, 1,960 k-points): 32 s on 16 vCPUs (AMD EPYC).", "Our DFT code, r²SCAN single point with electric field gradients (10 atoms, 800 k-points): 59 s on 4 vCPUs (AMD EPYC).", "Together these used 12 vCPU-minutes."]}}